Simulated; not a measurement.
{"title": "the dangling bond of (*Si)(*SiH)₂Si• taking Br from Br₂, on Si(110), with one H on each top Si atom", "sort": "a dangling bond's halogenation", "process": "chemical etching, by neutral molecules or atoms in a vacuum, with no ions, light or solvent", "equation": "(*Si)(*SiH)₂Si• + Br₂(g) → (*Si)(*SiH)₂SiBr + Br(g)", "notation": "A star marks an atom that is bound to the rest of the solid, a dot a dangling bond, and (g) one molecule or atom in the gas.", "surface": "Si(110), with one H on each top Si atom. On the reacting Si atom, H was taken off, which leaves a dangling bond.", "molecules": ["Br₂, bromine"], "series": [{"series": "A dangling bond takes a halogen from a molecule (the surface: Si(110), with one H on each top Si atom; the site: 1; the atom's end groups: none; the atom's bonds to the solid: 3)", "what_changes": "the etchant", "here": "Br₂"}, {"series": "A dangling bond takes a halogen from a molecule (the etchant: Br₂; the atom's end groups: none; the atom's bonds to the solid: 3)", "what_changes": "the surface and its site", "here": "Si(110), with one H on each top Si atom; site 1; (*Si)(*SiH)₂Si"}], "method": {"slab": "The slab was cut from the bulk crystal, with 5 atomic layers and an H-capped back. The lowest layer and its H are held. For this record DFT relaxed all but the 24 held atoms of the slab's 83 (Si₆₀H₂₃), in a periodic cell of 11.53 by 10.87 Å at 90° (1.25 nm²) that is 27.5 Å high. The cell's sides and the held atoms' places were set beforehand, with our DFT code, another plane-wave PAW code.", "dft": "Plane-wave PAW DFT in VASP 6.6.1, with a cutoff of 500 eV, a 2×2 mesh of k-points shifted from Γ by 0.5 and 0.5 of a step, Gaussian smearing of 0.01 eV and a dipole correction. Each gas is one molecule in a box, at the same cutoff. The PAW datasets are VASP's Br_GW, H_GW and Si, whose projectors are applied in real space on slabs. Structures were converged on r²SCAN+rVV10's own forces, to 0.03 eV/Å unless a doubt says otherwise, by our optimiser, in which a learned potential only chooses the next point. Each energy is then a single point from a fresh start, with its total moment held at a whole number. Where a closed shell on a slab had orbitals that polarise easily, or a narrow gap, a start with opposed moments was tried too, and a triplet if that won, if the gap was narrow or, in r²SCAN+rVV10, if one atom had filled and empty levels close together. A molecule with a small gap was tried at other total moments. Other methods began from r²SCAN+rVV10's moments, and on a slab kept an open shell's total. The lowest state is given, and that search can miss a lower one. The values in HSE06-D3(BJ), rev-vdW-DF2 and RPBE are such single points on r²SCAN+rVV10's structures, and not those methods' own minima or saddles. RPBE has no dispersion term, so can put a state that dispersion binds, as it does a large adsorbed molecule, far too high. Short launches in RPBE start each run, seed its spins, and print the charges of r²SCAN+rVV10's orbitals, which they then hold still. Their energies and forces, of which VASP can warn, aren't used. HSE06's exact exchange is on VASP's coarser grid (PRECFOCK = Fast), which by an estimate puts about 1% of such cases off by 0.02 to 0.05 eV, or over 10% of a small value.", "search": "Paths were searched with the potential PET-MAD (PET-MAD-S 1.6, learned from r²SCAN without spin), with D3(BJ) added. From 1 choice of reacting atoms it relaxed 80 poses with the bonds half made, tried to climb from 16 of them to saddles, and drove the bonds from 10 other starts, and found 9 paths, repeats included. One of the lowest paths was then tried in DFT. A lower path, or another reaction altogether, may exist. Any barrier between the gas and the path's start wasn't searched for in DFT. Beside those counts, a second search from 40 new starts, with another learned potential, offered DFT no further path. The lowest product was also sought by a second search, from new starts.", "clusters": "A value “on a cluster” is the slab's in HSE06-D3(BJ), plus the named method's less HSE06-D3(BJ)'s on H9Br2Si4, which is cut from each structure around the reacting atoms, with H on its 7 cut bonds. A gas is its own cluster. Those runs are PySCF's, all-electron and scalar-relativistic (X2C), with density fitting and no counterpoise correction. The functionals are in x2c-TZVPPall with added diffuse functions, and the VV10 and rVV10 terms are evaluated on densities that were converged without them. CCSD(T) is on restricted Hartree–Fock orbitals in x2c-TZVPPall, with a frozen core, and without the empty natural orbitals that MP2 and HSE06 hardly fill. MP2 adds those orbitals and the step to x2c-QZVPPall with diffuse functions, without extrapolating. Whatever the cluster leaves out, such as most of a molecule's binding by dispersion, stays the hybrid's. As a test of the cut, the change from r²SCAN+rVV10 to HSE06-D3(BJ) in the reaction energy differs by 0.00 eV between cluster and slab, or 0% of that value. In six steps of deposition, ωB97M-V's values on a cluster lay a mean 0.07 eV (6%) from its values on the whole slab in our DFT code, mostly binding more, and 0.19 eV (25%) for one adsorption.", "zero_point_terms": "They are harmonic, from the vibrations of 8 atoms at and around the reacting bonds, with all the others held. DFT's are from central differences of 0.03 Å, which soften the turning of an X–H, so that a free H₂'s or HF's reads up to about 200i cm⁻¹. "}, "known_errors": ["For five abstractions of H from silanes and germane by H or Br atoms in the gas, whose measured activation energies are 0.03 to 0.22 eV, r²SCAN+rVV10 and HSE06-D3(BJ) gave no barrier, and CCSD(T) on r²SCAN+rVV10's paths was 67% too low, so all missed our mark. These checks, and any counts of repeated searches, are from calculations in our DFT code, another code. The quickest 26 of 28 steps that were searched afresh in both codes had the same sort of outcome, though in one a search found only a part of the path. Their r²SCAN+rVV10 barriers and other energies differed by a mean 0.018 eV (under 2%), and by at most 0.05 eV but for two reaction energies (0.13 and 0.28 eV), whose searches probably found different products. The other 2 weren't compared.", "In a random 44 steps with a whole barrier, a harder search from another seed moved that by a mean 0.04 eV (3%), and lowered no highest saddle by over 0.05 eV, but in two it found only a barrier 0.3 or 0.5 eV (5 or 48%) higher. Of eight with a partial or stray path, it lowered one by 1.05 eV (75% of those barriers' mean). Of 11 with no barrier, it gave a saddle in one. ", "Energies are electronic ones, extrapolated to no smearing, with no zero-point, thermal or entropy terms and no spin–orbit coupling. They hold for this slab and coverage, and the slab's size wasn't varied for this case."], "doubts": ["Semilocal DFT spreads an unpaired electron too widely, which usually lowers a radical's barriers, and can remove them.", "Spin–orbit coupling is left out. It would lower the freed halogen atom, so the reaction energy is too high, and more so for Br than for Cl."], "reacting_bonds": {"mechanism_searched": "The reacting Si atom takes Br from the molecule, whose rest leaves as a radical.", "site_and_mechanism": "directly", "bonds_to_form": ["Si49–Br84"], "bonds_to_break": ["Br84–Br85"]}, "outcome": "No barrier was found along this path. DFT followed it downhill to the reacted state. It starts 0.26 eV below the reactants apart, with the gas's nearest atom 3.8 Å from one of the surface's. The step's largest rise is from the path's end to the products apart.", "values": [{"quantity": "barrier from the path's start to its end", "definition": "No saddle was found, in r²SCAN+rVV10. The other methods didn't test that.", "eV": {"r²SCAN+rVV10": 0.0}}, {"quantity": "largest rise", "definition": "Each method's own largest rise from one state to a later one, between the reactants and the products, among the states that it calculated. In r²SCAN+rVV10 it's from the path's end to the products apart.", "eV": {"r²SCAN+rVV10": 0.5, "CCSD(T) on a cluster": 0.27, "HSE06-D3(BJ)": 0.46, "rev-vdW-DF2": 0.62, "RPBE": 0.27, "ωB97M-V on a cluster": 0.32}, "agreement": "The slab's 3 methods with dispersion span 0.16 eV, or 32% of r²SCAN+rVV10's value.", "zero_point_term_to_add_eV": {"r²SCAN+rVV10": 0.0}}, {"quantity": "reaction energy", "definition": "The energy of the products apart less that of the reactants apart. It's negative where the step releases energy. The surface after was relaxed from this path's end, and may not be in its lowest form.", "eV": {"r²SCAN+rVV10": -1.42, "CCSD(T) on a cluster": -1.63, "HSE06-D3(BJ)": -1.48, "rev-vdW-DF2": -1.26, "RPBE": -0.97, "ωB97M-V on a cluster": -1.68}, "agreement": "The slab's 3 methods with dispersion agree on the sign, and span 0.22 eV, or 15% of r²SCAN+rVV10's value. RPBE, without dispersion, has the same sign as r²SCAN+rVV10.", "zero_point_term_to_add_eV": {"r²SCAN+rVV10": 0.01}}, {"quantity": "reaction energy before anything leaves", "definition": "The energy of the path's end less that of the reactants apart.", "eV": {"r²SCAN+rVV10": -1.92, "CCSD(T) on a cluster": -1.9, "HSE06-D3(BJ)": -1.94, "rev-vdW-DF2": -1.88, "RPBE": -1.24, "ωB97M-V on a cluster": -2.0}, "agreement": "The slab's 3 methods with dispersion agree on the sign, and span 0.06 eV, or 3% of r²SCAN+rVV10's value. RPBE, without dispersion, has the same sign as r²SCAN+rVV10.", "zero_point_term_to_add_eV": {"r²SCAN+rVV10": 0.01}}, {"quantity": "desorption energy of what leaves", "definition": "The energy of the products apart less that of the path's end. It includes the surface's relaxation afterwards, and no barrier to it was searched for.", "eV": {"r²SCAN+rVV10": 0.5, "CCSD(T) on a cluster": 0.27, "HSE06-D3(BJ)": 0.46, "rev-vdW-DF2": 0.62, "RPBE": 0.27, "ωB97M-V on a cluster": 0.32}, "agreement": "The slab's 3 methods with dispersion agree on the sign, and span 0.16 eV, or 32% of r²SCAN+rVV10's value. RPBE, without dispersion, has the same sign as r²SCAN+rVV10.", "zero_point_term_to_add_eV": {"r²SCAN+rVV10": 0.0}}], "notes": ["A separate search over sites and conformers found no product of this equation alone that lies more than 0.05 eV below this path's."], "states": {"about": "All of these are r²SCAN+rVV10's, unless a key names another method. An atom's number is its place in the cell, and a bonded neighbour is any atom within about 1.3 times the sum of the covalent radii, which at a saddle can be a mere contact. Energies count from the surface before the step, with any arriving gas far away. Stiff vibrations are the harmonic ones above 1300 cm⁻¹, of the atoms around the reacting bonds alone. An atom's moment is that within its Voronoi cell. A slab's gap and edges are those of the whole thin slab at its k-points, surface states and underside included, so they aren't the material's own. Those points omit Γ, so they can overstate even the slab's gap, and serve only to compare states. Where a molecule has no bound empty level, its LUMO is a state of its box. The dipole is the whole cell's, and is positive where its positive end is on top. Bader's charges are left out where their basins were doubtful, and on a slab with covalent bonds between like atoms, where their signs can mislead. Hirshfeld's are on another scale, and are usually several times smaller. ", "in_order": [{"state": "the surface before the step", "is": "a minimum", "stiff_vibrations_per_cm": [2150, 2152], "bonded_neighbours_Å": {"Si49": "Si58 2.33, Si56 2.33, Si46 2.33"}, "hirshfeld_charges_e": {"Si49": 0.02}, "moments_muB": {"cell": 1.0, "Si49": 0.66}, "gap_eV": {"r²SCAN+rVV10": 1.21, "HSE06-D3(BJ)": 1.57}, "band_edges_from_the_vacuum_eV": {"r²SCAN+rVV10": {"highest_filled": -5.07, "lowest_empty": -3.87}, "HSE06-D3(BJ)": {"highest_filled": -5.28, "lowest_empty": -3.71}}, "dipole_e_Å": -0.01}, {"state": "the arriving gas", "is": "a molecule of Br₂", "lengths_Å": {"Br84–Br85": 2.29}, "bonded_neighbours_Å": {"Br84": "Br85 2.29", "Br85": "Br84 2.29"}, "hirshfeld_charges_e": {"Br84": 0.0, "Br85": 0.0}, "homo_lumo_gap_eV": {"r²SCAN+rVV10": 2.64, "HSE06-D3(BJ)": 3.7}}, {"state": "the path's start", "is": "no minimum, but the point from which DFT's free relaxation began, as the potential's search placed it", "energy_eV": -0.26, "lengths_Å": {"Si49–Br84": 3.84, "Br84–Br85": 2.32}}, {"state": "the path's end", "is": "a minimum", "energy_eV": -1.92, "lengths_Å": {"Si49–Br84": 2.29, "Br84–Br85": 2.91}, "stiff_vibrations_per_cm": [2160, 2175], "bonded_neighbours_Å": {"Si49": "Br84 2.29, Si58 2.34, Si56 2.34, Si46 2.35", "Br84": "Si49 2.29", "Br85": "none"}, "hirshfeld_charges_e": {"Si49": 0.08, "Br84": 0.05, "Br85": -0.16}, "moments_muB": {"cell": 1.0, "Br85": 0.7, "Br84": 0.22}, "gap_eV": {"r²SCAN+rVV10": 0.39, "HSE06-D3(BJ)": 0.9}, "dipole_e_Å": -0.49}, {"state": "the surface after the step", "is": "a minimum", "lengths_Å": {"Si49–Br84": 2.26}, "stiff_vibrations_per_cm": [2153, 2155], "bonded_neighbours_Å": {"Si49": "Br84 2.26, Si58 2.34, Si56 2.34, Si46 2.35", "Br84": "Si49 2.26"}, "hirshfeld_charges_e": {"Si49": 0.08, "Br84": -0.06}, "gap_eV": {"r²SCAN+rVV10": 2.08, "HSE06-D3(BJ)": 2.51}, "band_edges_from_the_vacuum_eV": {"r²SCAN+rVV10": {"highest_filled": -5.47, "lowest_empty": -3.39}, "HSE06-D3(BJ)": {"highest_filled": -5.71, "lowest_empty": -3.2}}, "dipole_e_Å": -0.12}, {"state": "the leaving gas", "is": "an atom of Br", "bonded_neighbours_Å": {"Br85": "none"}, "hirshfeld_charges_e": {"Br85": 0.0}, "moments_muB": {"molecule": 1.0, "Br85": 1.0}}]}, "structures": {"about": "Positions in Å of the reacting groups and the atoms that hold them, with the vacuum along +z. The minima and saddles are r²SCAN+rVV10's. The slab is periodic in its plane, so two bonded atoms may be printed a cell apart.", "the path's start": "Si46 5.76 2.72 13.00; Si49 5.76 4.15 14.86; Si56 3.82 5.44 14.90; Si58 7.70 5.44 14.90; Br84 5.44 3.72 18.66; Br85 4.52 3.83 20.79", "the path's end": "Si46 5.76 2.70 12.97; Si49 5.77 4.17 14.81; Si56 3.81 5.45 14.89; Si58 7.71 5.47 14.85; Br84 5.88 2.94 16.74; Br85 3.76 3.89 18.49"}, "run_times": ["search for the step's paths with the learned potential PET-MAD and D3(BJ) (85 atoms): 1,033 s on 16 vCPUs (AMD EPYC).", "starts for a second search with the learned potential PET-MAD and D3(BJ) (85 atoms): 200 s on 8 vCPUs (AMD EPYC).", "searches for saddles and their ends with a learned potential, and not DFT (85 atoms): 138 s on one shared H100.", "search for the lowest product with the learned potential PET-MAD and D3(BJ) (85 atoms): 127 s on 16 vCPUs (AMD EPYC).", "first guesses at the step's saddles with the learned potential PET-MAD and D3(BJ) (85 atoms): 304 s on 16 vCPUs (AMD EPYC).", "relaxations with a learned potential, and not DFT (84 atoms): 4 s on one shared H100.", "checks of the proposed structures with the learned potential PET-MAD and D3(BJ) (85 atoms): 21 s on 8 vCPUs (AMD EPYC).", "single points of a molecule or a capped cluster in HSE06-D3(BJ), ωB97M-V, r²SCAN+rVV10, in a triple-zeta basis, in PySCF, 5 runs (1 to 15 atoms): 13 to 272 s each on 8 vCPUs (AMD EPYC, Intel Xeon).", "CCSD(T) of a molecule or a capped cluster in a triple-zeta basis, with MP2 in a quadruple-zeta one, in PySCF, 2 runs (13 to 15 atoms): 196 to 3,631 s each on 16 vCPUs (AMD EPYC, Intel Xeon).", "CCSD(T) of a molecule or a capped cluster in a triple-zeta basis, with MP2 in a quadruple-zeta one, in PySCF, 3 runs (1 to 14 atoms): 15 to 133 s each on 8 vCPUs (AMD EPYC, Intel Xeon)."]}